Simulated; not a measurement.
{"formula": "Cu2MgSiTeSe3", "space_group": "Cm", "property": "point defect", "of": {"defect": "N on Te's site"}, "method": {"name": "r²SCAN supercell at one k-point, searched from several starting structures in PBEsol, corrected for its size, and set against HSE06's band edges", "program": "VASP 6.6.1, with our DFT code for the band edges and the permittivity, and pydefect 0.10.1 for the correction", "known_error": "Twenty-four acceptors' levels were 0.26 eV from measured ones on average, and mostly too deep; formation energies were 0.5 eV off for Schottky and Frenkel pairs, nearly all in halides, and a like calculation of neutral oxygen vacancies was 0.8 eV off."}, "notes": ["Charges from +1 to −1 were calculated, in a supercell of 48 atoms whose images lie 10.7 Å apart. There, at one mean-value k-point, away from Γ, VASP relaxed eight defect structures with PBEsol, and then, with r²SCAN, the best at each charge that the defect held. A relaxation stops, often at its first step in the second functional, once it is predicted to gain under 4 meV more in the first or 8 meV in the second, and that gain is counted. One that runs out of steps may have up to 50 meV left. The size correction (after Kumagai and Oba) uses a static permittivity of 9.5 to 10.0 by axis.", "N₂ is taken as no richer than at 1000 K and 1 bar, and all else is at 0 K.", "Only the nearest neighbours are listed, so longer bonds may be left out.", "The remaining notes are on the crystal's structure and ground state.", "r²SCAN puts Cu's and Ag's filled d levels too high, so such a compound's gap is typically 0.6 to 1.1 eV too narrow, and can close."], "caution": "Some of these results are doubtful; see the notes after them.", "structure": {"cell": {"a": 8.221, "b": 8.182, "c": 6.846, "beta": 125.95}, "sites": [["Cu", "4b", 0, 0.2374, 0], ["Mg", "2a", 0.4959, 0, 0.4671], ["Si", "2a", 0.9797, 0, 0.4823], ["Te", "2a", 0.3571, 0, 0.7535], ["Se", "2a", 0.885, 0, 0.7397], ["Se", "4b", 0.3611, 0.2746, 0.2292]], "relaxed_in": "r²SCAN", "starting_structure": "a calculated one from the Open Quantum Materials Database"}, "values": {"host_band_gap_eV": 1.78, "stable_charges": [0, -1], "transition_levels": [{"charges": "0/-1", "above_valence_band_eV": 0.08, "below_conduction_band_eV": 1.7, "kind": "shallow acceptor"}], "formation_energy_with_fermi_level_at_valence_band_top_eV": {"0": 3.19, "-1": 3.27}, "formation_energy_with_fermi_level_in_mid_gap_eV": 2.38, "growth_for_these_energies": {"favours_the_defect": "most", "chemical_potentials_from_elements_at_0_K_eV": {"N": -2.0, "Te": -0.19}, "in_equilibrium_with": ["the phases into which the crystal would decompose, in its place", "solid Cu₄Si from our own calculations", "solid Cu₇Te₄ from OQMD", "solid Cu₃SiSe₄ from OQMD", "solid SiSe₂ (structure by analogy)", "solid Si₃N₄ from the Materials Project"]}}, "ground_state": {"method": "r²SCAN", "program": "our DFT code", "energy_above_hull_meV_per_atom": 49, "magnetic_order": "none"}, "notes_on_the_results": {"notes": ["Aligned by the mean electrostatic potential, HSE06's valence-band top lies 0.58 eV below r²SCAN's, and its conduction-band bottom 0.08 eV above r²SCAN's, whose gap is 1.12 eV with the supercell's settings. These values leave out spin–orbit coupling, which narrows the ground state's gap by 0.04 eV. Unless it is said below, a deep level stays put while those edges move, so its depth changes by that edge's shift.", "The level (0/−1) is shallow: no deeper state of its hole was found by a search that began in PBEsol, and a hydrogen-like model with a calculated band mass of 0.56 free-electron masses binds it by roughly 0.08 eV.", "At a charge of −1, it has 1 Si at 1.70 Å, 2 Cu at 1.99 Å and 1 Mg at 2.06 Å, where Te had 1 Si at 2.51 Å, 2 Cu at 2.55 Å and 1 Mg at 2.79 Å, and lies 0.4 Å off the site, and 2 Cu atoms have moved 0.8 Å towards the defect's site.", "These energies put the crystal 49 meV per atom above its competing phases of other formulas, so it is taken as level with them, which narrows the chemical potentials' range or fixes them."]}, "run_times": {"this_property": ["Our DFT code, r²SCAN single point (8 atoms, 60 k-points): 10 s on 4 vCPUs (AMD EPYC).", "Our DFT code, HSE06 single point with band energies (8 atoms, 75 k-points, bands at 4 k-points): 1.7 min on 16 vCPUs (AMD EPYC).", "Our DFT code, r²SCAN single point with band energies (8 atoms, 5×5×5 k-mesh, bands at 4 k-points): 16 s on 4 vCPUs (AMD EPYC).", "Our DFT code, r²SCAN DFPT Γ-point phonons, permittivity and Born charges with their ground state (8 atoms, 128 k-points, 432-point k-mesh for the density and further k-points of its own for the field's response): 2.3 min on 16 vCPUs (AMD EPYC).", "pydefect, finite-size charge corrections, 7 runs: 3 to 4 s each on 4 vCPUs (Intel Xeon), summing to 26 s.", "Its runs, timed or not, include those on the perfect crystal, and any on an element, but not those behind its hull of competing phases."]}}